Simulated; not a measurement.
{"formula": "RbHTe", "space_group": "Amm2", "property": "effective masses", "method": {"name": "r²SCAN+rVV10 without spin–orbit coupling or phonons, as the bare bands' conductivity masses, averaged over each edge's carriers at 300 K", "program": "The DFT code and BoltzTraP2 26.3.1", "known_error": "In our tests against HSE06 with spin–orbit coupling, r²SCAN's mean masses were 8% off for the electrons of 12 semiconductors and 13% off for the holes of nine, which were mostly too light."}, "notes": ["A carrier's mass is the harmonic mean over directions.", "The distance to the next band is the least at one k-point, among the states within 0.1 eV of the edge.", "Spin–orbit coupling on its heavy atoms can change the masses markedly.", "Values are capped at 50 mₑ. A heavier mass is only rough, and the interpolation's noise can make it far too light.", "Coordinates of k are in the reciprocal axes of the conventional cell.", "The remaining notes are on the crystal's structure and ground state.", "Without spin–orbit coupling, a narrow gap in r²SCAN+rVV10 of a compound of Sb, Te, Hg or Tl can be too wide as well as too narrow.", "With spin–orbit coupling a gap in r²SCAN+rVV10 is usually too narrow, so it needn't be nearer the real one than the gap without."], "caution": "The crystal's structure or ground state is in some doubt; see the notes after the results.", "structure": {"cell": {"a": 6.424, "b": 5.845, "c": 10.003}, "sites": [["Rb", "2a", 0, 0, 0], ["Rb", "2b", 0.5, 0, 0.3294], ["H", "4d", 0, 0.0644, 0.3034], ["Te", "4c", 0.2807, 0, 0.6645]], "relaxed_in": "r²SCAN+rVV10", "starting_structure": "a calculated one from the Alexandria database"}, "values": {"electron_mass_mₑ": 0.25, "electron_masses_by_direction_mₑ": {"along a": 0.083, "along b": 16, "along c": "over 50"}, "electron_density_of_states_mass_mₑ": 3.8, "effective_density_of_conduction_states_at_300_K_per_cm3": 1.9e+20, "conduction_bottom_at": "near k = (0.5, 0.39, 0)", "distance_to_the_next_conduction_band_eV": 2.23, "hole_mass_mₑ": 1.3, "hole_masses_by_direction_mₑ": {"along a": 0.62, "along c": 3.3, "along b": 3.4}, "hole_density_of_states_mass_mₑ": 2.0, "effective_density_of_valence_states_at_300_K_per_cm3": 6.9e+19, "valence_top_at": "Γ", "distance_to_the_next_valence_band_eV": 0.03}, "ground_state": {"method": "r²SCAN+rVV10", "program": "dft", "energy_above_hull_meV_per_atom": 10, "magnetic_order": "none"}, "notes_on_the_results": {"notes": ["Electrons, whose edge lies at a point near k = (0.5, 0.39, 0): 0.083 mₑ along a, 16.3 along b and 99 along c, with a harmonic mean of 0.25. Their density-of-states mass, with all bands and valleys, is 3.84 mₑ. At the edge's own wavevector, the next band lies 3.36 eV higher. Among the states within 0.1 eV of the edge, that vertical distance falls to about 2.23 eV.", "The remaining notes are on the crystal's structure and ground state.", "Learned potentials relaxed some other structures of this formula and put them higher, and DFT didn't calculate them, so one may still be lower."]}, "run_times": {"this_property": ["r²SCAN+rVV10 single point with band energies, 2 runs (6 atoms, 135 k-points): 8 s (bands at 58 k-points) and 11 s (bands at 1 k-point) on 4 vCPUs.", "r²SCAN+rVV10 single point with band energies, 5 runs (6 atoms, 135 k-points): from 7 s (bands at 253 k-points) to 21 s (bands at 320 k-points) on 16 vCPUs (Intel Xeon), summing to 57 s.", "BoltzTraP2, band interpolation and Boltzmann transport (6 atoms, 3 bands, 812 irreducible k-points): 37 s on 4 vCPUs (AMD EPYC).", "Together these used 19 vCPU-minutes."]}}